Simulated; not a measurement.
{"formula": "Na2Ta4O11", "space_group": "R-3c", "property": "relaxed structure and ground state", "method": {"name": "LDA", "program": "dft", "in_general": "The crystal is relaxed with density functional theory in a plane-wave PAW code, using LDA, the local density approximation, with spin. DFT starts from a learned potential's guess (PET-MAD or PET-OMat) where that lies near the starting structure, and from the starting structure too where the guess goes far. A few collinear magnetic orders are tried wherever a moment survives, and the relaxation keeps the starting symmetry unless such an order lowers it. All this is at 0 K, for perfectly ordered crystals, without zero-point energy, spin–orbit coupling, a Hubbard U or long-range dispersion forces.", "caveats": ["Its PAW files were made for PBE, and in tests two programs' LDA formation energies typically differed by 0.01 eV per atom, and by 0.02 in oxides."]}, "structure": {"cell": {"a": 6.142, "c": 36.503}, "sites": [["Na", "12c", 0, 0, 0.1649], ["Ta", "6b", 0, 0, 0], ["Ta", "18e", 0.3664, 0, 0.25], ["O", "12c", 0, 0, 0.0947], ["O", "18e", 0.7484, 0, 0.25], ["O", "36f", 0.0302, 0.2775, 0.5307]], "relaxed_in": "LDA", "starting_structure": "a measured one from the Crystallography Open Database", "before_relaxation": {"space_group": "R-3c", "cell": {"a": 6.198, "c": 36.56}, "sites": [["Na", "12c", 0, 0, 0.1676], ["Ta", "6b", 0, 0, 0], ["Ta", "18e", 0.3661, 0, 0.25], ["O", "12c", 0, 0, 0.0939], ["O", "18e", 0.75, 0, 0.25], ["O", "36f", 0.0327, 0.2723, 0.5309]]}}, "values": {"volume_Å3_per_atom": 11.69, "density_g_per_cm3": 7.9, "formation_energy_eV_per_atom": -3.064, "band_gap_eV": 3.57, "least_direct_gap_eV": 3.68, "magnetic_order": "none"}, "measured": ["Measured at 293 K: a = 6.198 Å and c = 36.560 Å (Revue de Chimie Minerale 22, 817, 1985; COD 1518102). The relaxed volume is 1.9% smaller. In the measured cell, the relaxed fractional coordinates put every atom within 0.10 Å of its measured place."], "notes_on_the_results": {"notes": ["Relaxed Na₂Ta₄O₁₁: space group R-3c, 34 atoms in the primitive cell, 11.69 Å³ per atom, 7.90 g/cm³", "Neighbours: Na has 7 O (3 at 2.42, 1 at 2.56 and 3 at 2.70 Å). Ta1 has 6 O at 1.97 Å [TaO₆ octahedron]. Ta2 has 7 O (6 at 1.95 to 2.00 and 1 at 2.35 Å) [TaO₇ pentagonal bipyramid]. O1 has 3 Ta at 2.00 Å and 1 Na at 2.56 Å. O2 has 3 Ta (2 at 1.99 and 1 at 2.35 Å, the nearest two 156° apart). O3 has 2 Ta at 1.95 and 1.97 Å (134° apart) and 2 Na at 2.42 and 2.70 Å. The shortest Ta–Ta distance is 3.38 Å, Na–Ta 3.55 Å and Na–Na 3.55 Å.", "Formation energy: −3.064 eV per atom, from bcc Na (space group Im-3m), bcc Ta (space group Im-3m) and O₂ molecules.", "Magnetism: no moments survive from a start with parallel spins.", "Band gap (LDA): 3.57 eV, indirect, from Γ to a point near k = (0, 0.42, 0.39). The least direct gap is 3.68 eV, at the zone-boundary point k = (0, 0.5, 1). Here k is in the reciprocal axes of the conventional cell."]}, "run_times": {"this_calculation": ["The learned potential PET-MAD, first guess at the structure, which DFT may not use (34 atoms): 15 s on 4 vCPUs (AMD EPYC).", "LDA single point, 2 runs (34 atoms): 16 s (100 k-points) and 18 s (32 k-points, spin-polarised) on 4 vCPUs (Intel Xeon).", "LDA relaxation (34 atoms, 32 k-points, 7 steps): 6 s on 16 vCPUs (AMD EPYC).", "LDA single point with band energies (34 atoms, 32 k-points, bands at 39 k-points): 6 s on 16 vCPUs (AMD EPYC).", "LDA single point with band energies, 2 runs (34 atoms, 32 k-points): 15 s (bands at 11 k-points) and 21 s (bands at 21 k-points) on 4 vCPUs (Intel Xeon).", "Together these used 8.9 vCPU-minutes."]}}